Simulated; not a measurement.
{"formula": "NiAu14Sn", "space_group": "Amm2", "property": "plasma frequency and Fermi velocity", "method": {"name": "r²SCAN", "program": "The DFT code and BoltzTraP2 26.3.1", "known_error": "In our tests on 28 metals, its plasma frequencies missed the measured ones by 13% in the median and were mostly too high, most of all in the magnets Fe and FeSn, at 1.7 and 2.6 times the measured."}, "notes": ["BoltzTraP2 interpolated the bands from 16840 irreducible k-points. The sums over the Fermi surface are at 300 K, without spin–orbit coupling. The plasma frequency is Drude's, unscreened. All electrons are taken to have one mean free path λ, which isn't calculated. Correlations that make electrons heavier are left out."], "structure": {"cell": {"a": 9.596, "b": 5.75, "c": 10.092}, "sites": [["Ni", "2a", 0, 0, 0], ["Au", "2b", 0.5, 0, 0.1601], ["Au", "2b", 0.5, 0, 0.6615], ["Au", "4c", 0.244, 0, 0.832], ["Au", "4c", 0.2552, 0, 0.3282], ["Au", "4d", 0, 0.2472, 0.2509], ["Au", "4e", 0.5, 0.2486, 0.9124], ["Au", "8f", 0.2436, 0.2464, 0.0784], ["Sn", "2a", 0, 0, 0.4989]], "relaxed_in": "r²SCAN", "starting_structure": "a calculated one from the Alexandria database"}, "values": {"plasma_frequency_eV": 5.19, "rms_fermi_velocity_1e5_m_per_s": 7.08, "resistivity_times_mean_free_path_1e-16_ohm_m2": 14.1, "lowest_plasma_frequency_eV": 5.07, "highest_plasma_frequency_eV": 5.31, "resistivity_times_mean_free_path_along_best_axis_1e-16_ohm_m2": 13.9, "resistivity_times_mean_free_path_along_worst_axis_1e-16_ohm_m2": 14.4}, "ground_state": {"method": "r²SCAN", "program": "dft", "energy_above_hull_meV_per_atom": 55, "magnetic_order": "none"}, "notes_on_the_results": {"notes": ["The plasma frequency is 5.31 eV along b, 5.18 along c and 5.07 along a, with a root mean square of 5.19. On their own k-mesh, these sums have 0.36 states per eV and atom at the Fermi level.", "The resistivity times λ is 13.9 × 10⁻¹⁶ Ω m² along a, 14.1 along c and 14.4 along b, with a harmonic mean of 14.1."]}, "run_times": {"this_property": ["r²SCAN single point with band energies, 45 runs (16 atoms, 180 k-points): from 51 s (bands at 63 k-points) to 5.5 min (bands at 765 k-points) on 16 vCPUs (Intel Xeon), summing to 2.4 h.", "BoltzTraP2, band interpolation and Boltzmann transport, 5 runs (16 atoms): from 6 s (6 bands, 63 irreducible k-points) to 41 s (7 bands, 2,349 irreducible k-points) on 4 vCPUs (Intel Xeon), summing to 81 s.", "BoltzTraP2, band interpolation and Boltzmann transport, 2 runs (16 atoms, 7 bands): 2.2 min (6,118 irreducible k-points) and 22 min (16,840 irreducible k-points) on 32 vCPUs (Intel Xeon).", "Together these used 51 vCPU-hours."]}}